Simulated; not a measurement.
{"formula": "ScAl3C3", "space_group": "P6_3/mmc", "property": "refractive index and optical absorption", "method": {"name": "r²SCAN by independent particles, moved to HSE06's gap, without excitons, local fields, phonons or spin–orbit coupling", "program": "dft", "known_error": "In our tests on 54 crystals with direct gaps over 1.2 eV, it missed the refractive index measured below the gap by 3% on average, while Abbe numbers were about a quarter too high, and absorption near the edge was often only half the measured."}, "notes": ["The remaining notes are on the crystal's structure and ground state.", "In an intermetallic compound, boride, carbide or silicide of a transition metal, the gap in r²SCAN can be too wide as well as too narrow."], "caution": "Some of these results are doubtful; see the notes after them.", "values": {"refractive_index_at_long_wavelengths": 2.98, "electronic_permittivity": 8.9, "refractive_index_at_589_nm": 3.41, "refractive_index_at_589_nm_by_polarisation": {"across c": 3.36, "along c": 3.51}, "birefringence_at_long_wavelengths": 0.163, "birefringence_at_589_nm": 0.149, "abbe_number": null, "onset_of_direct_absorption_at_1_per_μm_eV": 2.31, "onset_above_band_gap_eV": 1.57, "onset_of_direct_absorption_at_10_per_μm_eV": 2.59, "direct_absorption_at_589_nm_per_μm": 0, "efficiency_of_an_ideal_solar_cell_0.5_μm_thick_by_direct_absorption_percent": 3.3}, "structure": {"cell": {"a": 3.346, "c": 16.722}, "sites": [["Sc", "2a", 0, 0, 0], ["Al", "2c", "1/3", "2/3", 0.25], ["Al", "4f", "1/3", "2/3", 0.6295], ["C", "2d", "1/3", "2/3", 0.75], ["C", "4f", "1/3", "2/3", 0.0869]], "relaxed_in": "r²SCAN", "starting_structure": "a measured one from the Crystallography Open Database"}, "ground_state": {"method": "r²SCAN", "program": "dft", "energy_above_hull_meV_per_atom": 0, "magnetic_order": "none"}, "notes_on_the_results": {"notes": ["Every transition is moved up by 0.58 eV, which makes the least direct gap 2.31 eV, as in HSE06. The band gap in HSE06 is 0.74 eV, and without phonons nothing is absorbed between the two.", "The transition across r²SCAN's least direct gap, at M, is allowed: its Kane energy 2|p|²/m is 1.1 eV, as a mean over polarisations (1.7 across c and 0.00 along c).", "Some polarisation reaches 1 per μm at 2.31 eV, and at 2.56 eV all of them do, a spread of 0.25 eV. By axis, it is first reached at 2.31 eV across c and 2.56 eV along c.", "Up to 9 eV, the mean ε₂, smoothed, has peaks of 10 at 3.5 eV, 10 at 5.7 eV, 11 at 6.7 eV and 10 at 8.3 eV.", "The mean index rises by 0.6414 from 656 to 486 nm, for an Abbe number of 3.8, which doesn't count, since the crystal absorbs at or near those wavelengths.", "Sunlight (AM1.5G) offers 58.1 mA/cm² above the band gap of 0.74 eV, of which a film 500 nm thick on a mirror, with no reflection at its front, absorbs 8.7. With only the radiative loss of a perfect absorber with that gap, a film's efficiency would be 3.3%. That counts only direct absorption. With so indirect a gap a real film also absorbs with a phonon's help, as silicon does, and could be far more efficient.", "The onsets share the error of HSE06's gap. In our tests on 27 semiconductors to which it gave under 1 eV, HSE06 missed the measured gap by 0.2 eV on average."]}, "run_times": {"this_property": ["HSE06 single point (14 atoms, 128 k-points): 10 s on 16 vCPUs (AMD EPYC).", "r²SCAN single point with independent-particle optics, 2 runs (14 atoms, 363 k-points): 10 s (1 k-point for the optics, 30 empty bands) and 3.3 min (48 empty bands) on 4 vCPUs (AMD EPYC).", "Together these used 17 vCPU-minutes."]}}